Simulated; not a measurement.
{"formula": "C36H26Cd2Cl4N8", "space_group": "P-1", "property": "electric field gradients and quadrupole couplings", "method": {"name": "r²SCAN+rVV10", "program": "dft", "known_error": "In our tests on 74 crystals, 83 quadrupole couplings of various elements lay typically 10% from the measured ones, and within 25% four times in five, though small ones can be far off."}, "notes": ["The gradients are for atoms at rest. Vzz is the tensor's principal value of largest size. A coupling is the size of eQVzz/h, for the isotope's tabulated quadrupole moment Q (Stone, IAEA, INDC(NDS)-0833, 2021). A site's number counts its element's sites in the structure's order.", "Our tests had no ²H, and no ¹⁴N in a molecule. Where water or a CH₃, NH₃ or NH₄ group turns, a measured coupling is an average, and can be far smaller.", "The remaining notes are on the crystal's structure and ground state.", "In a crystal of molecules, the gap in r²SCAN+rVV10 was typically 35 to 45% narrower than by G₀W₀ in our tests."], "caution": "Some of these results are doubtful; see the notes after them.", "structure": {"cell": {"a": 9.346, "b": 9.274, "c": 9.796, "alpha": 88.19, "beta": 80.21, "gamma": 86.75}, "sites": [["Cd", "2i", 0.2291, 0.2405, 0.2723], ["C", "2i", 0.04, 0.3142, 0.7466], ["C", "2i", 0.0431, 0.174, 0.8003], ["C", "2i", 0.0614, 0.4902, 0.5449], ["C", "2i", 0.0693, 0.3374, 0.6037], ["C", "2i", 0.0767, 0.0607, 0.7095], ["C", "2i", 0.1089, 0.0925, 0.5689], ["C", "2i", 0.2051, 0.5304, 0.466], ["C", "2i", 0.2832, 0.7386, 0.5997], ["C", "2i", 0.2811, 0.5756, 0.9747], ["C", "2i", 0.2948, 0.636, 0.4958], ["C", "2i", 0.3239, 0.7084, 0.0098], ["C", "2i", 0.3689, 0.4956, 0.8726], ["C", "2i", 0.3951, 0.8269, 0.6007], ["C", "2i", 0.4017, 0.514, 0.3086], ["C", "2i", 0.4563, 0.7549, 0.9416], ["C", "2i", 0.4664, 0.2878, 0.6024], ["C", "2i", 0.4789, 0.1882, 0.5017], ["C", "2i", 0.4983, 0.5519, 0.805], ["N", "2i", 0.1052, 0.2275, 0.5158], ["N", "2i", 0.2719, 0.4603, 0.3531], ["N", "2i", 0.4206, 0.6241, 0.3939], ["N", "2i", 0.4591, 0.3202, 0.1576], ["H", "2i", 0.0155, 0.4063, 0.8138], ["H", "2i", 0.0202, 0.1551, 0.9114], ["H", "2i", 0.0334, 0.562, 0.6329], ["H", "2i", 0.077, 0.9497, 0.7474], ["H", "2i", 0.1419, 0.0079, 0.4941], ["H", "2i", 0.1862, 0.7422, 0.6783], ["H", "2i", 0.181, 0.5312, 0.0269], ["H", "2i", 0.2596, 0.7745, 0.0892], ["H", "2i", 0.337, 0.3898, 0.8507], ["H", "2i", 0.3908, 0.9067, 0.6799], ["H", "2i", 0.3709, 0.3019, 0.6805], ["H", "2i", 0.3901, 0.1186, 0.5008], ["H", "2i", 0.4966, 0.8569, 0.9658], ["Cl", "2i", 0.0379, 0.3004, 0.1306], ["Cl", "2i", 0.3154, 0.9856, 0.2555]], "relaxed_in": "r²SCAN+rVV10", "starting_structure": "a measured one from the Crystallography Open Database"}, "values": {"sites": {"Cd": {"Vzz_1e21_V_per_m2": -7.99, "asymmetry": 0.69}, "C1": {"Vzz_1e21_V_per_m2": 2.96, "asymmetry": 0.17}, "C2": {"Vzz_1e21_V_per_m2": 4.29, "asymmetry": 0.05}, "C3": {"Vzz_1e21_V_per_m2": -1.32, "asymmetry": 0.35}, "C4": {"Vzz_1e21_V_per_m2": 2.63, "asymmetry": 0.71}, "C5": {"Vzz_1e21_V_per_m2": 3.15, "asymmetry": 0.05}, "C6": {"Vzz_1e21_V_per_m2": 3.25, "asymmetry": 0.83}, "C7": {"Vzz_1e21_V_per_m2": -1.22, "asymmetry": 0.29}, "C8": {"Vzz_1e21_V_per_m2": 2.9, "asymmetry": 0.43}, "C9": {"Vzz_1e21_V_per_m2": 4.23, "asymmetry": 0.08}, "C10": {"Vzz_1e21_V_per_m2": -2.77, "asymmetry": 0.57}, "C11": {"Vzz_1e21_V_per_m2": 3.09, "asymmetry": 0.08}, "C12": {"Vzz_1e21_V_per_m2": 2.45, "asymmetry": 0.3}, "C13": {"Vzz_1e21_V_per_m2": 2.95, "asymmetry": 0.19}, "C14": {"Vzz_1e21_V_per_m2": 2.07, "asymmetry": 0.2}, "C15": {"Vzz_1e21_V_per_m2": 3.3, "asymmetry": 0.75}, "C16": {"Vzz_1e21_V_per_m2": -2.96, "asymmetry": 0.25}, "C17": {"Vzz_1e21_V_per_m2": 2.82, "asymmetry": 0.09}, "C18": {"Vzz_1e21_V_per_m2": 1.97, "asymmetry": 0.91}, "N1": {"Vzz_1e21_V_per_m2": -7.29, "asymmetry": 0.13, "isotope": "14N", "quadrupole_coupling_size_MHz": 3.6, "highest_NQR_line_MHz": 2.82}, "N2": {"Vzz_1e21_V_per_m2": -6.44, "asymmetry": 0.15, "isotope": "14N", "quadrupole_coupling_size_MHz": 3.18, "highest_NQR_line_MHz": 2.51}, "N3": {"Vzz_1e21_V_per_m2": -3.79, "asymmetry": 0.2, "isotope": "14N", "quadrupole_coupling_size_MHz": 1.87, "highest_NQR_line_MHz": 1.5}, "N4": {"Vzz_1e21_V_per_m2": -7.27, "asymmetry": 0.04, "isotope": "14N", "quadrupole_coupling_size_MHz": 3.59, "highest_NQR_line_MHz": 2.73}, "H1": {"Vzz_1e21_V_per_m2": 2.77, "asymmetry": 0.06, "isotope": "2H", "quadrupole_coupling_size_MHz": 0.191, "highest_NQR_line_MHz": 0.146}, "H2": {"Vzz_1e21_V_per_m2": 2.78, "asymmetry": 0.03, "isotope": "2H", "quadrupole_coupling_size_MHz": 0.192, "highest_NQR_line_MHz": 0.145}, "H3": {"Vzz_1e21_V_per_m2": 2.55, "asymmetry": 0.01, "isotope": "2H", "quadrupole_coupling_size_MHz": 0.176, "highest_NQR_line_MHz": 0.133}, "H4": {"Vzz_1e21_V_per_m2": 2.82, "asymmetry": 0.06, "isotope": "2H", "quadrupole_coupling_size_MHz": 0.195, "highest_NQR_line_MHz": 0.149}, "H5": {"Vzz_1e21_V_per_m2": 2.67, "asymmetry": 0.07, "isotope": "2H", "quadrupole_coupling_size_MHz": 0.185, "highest_NQR_line_MHz": 0.142}, "H6": {"Vzz_1e21_V_per_m2": 2.72, "asymmetry": 0.07, "isotope": "2H", "quadrupole_coupling_size_MHz": 0.188, "highest_NQR_line_MHz": 0.145}, "H7": {"Vzz_1e21_V_per_m2": 2.78, "asymmetry": 0.05, "isotope": "2H", "quadrupole_coupling_size_MHz": 0.192, "highest_NQR_line_MHz": 0.146}, "H8": {"Vzz_1e21_V_per_m2": 2.82, "asymmetry": 0.05, "isotope": "2H", "quadrupole_coupling_size_MHz": 0.195, "highest_NQR_line_MHz": 0.149}, "H9": {"Vzz_1e21_V_per_m2": 2.96, "asymmetry": 0.08, "isotope": "2H", "quadrupole_coupling_size_MHz": 0.205, "highest_NQR_line_MHz": 0.157}, "H10": {"Vzz_1e21_V_per_m2": 2.86, "asymmetry": 0.05, "isotope": "2H", "quadrupole_coupling_size_MHz": 0.198, "highest_NQR_line_MHz": 0.151}, "H11": {"Vzz_1e21_V_per_m2": 2.97, "asymmetry": 0.12, "isotope": "2H", "quadrupole_coupling_size_MHz": 0.205, "highest_NQR_line_MHz": 0.16}, "H12": {"Vzz_1e21_V_per_m2": 2.87, "asymmetry": 0.05, "isotope": "2H", "quadrupole_coupling_size_MHz": 0.199, "highest_NQR_line_MHz": 0.151}, "H13": {"Vzz_1e21_V_per_m2": 2.77, "asymmetry": 0.06, "isotope": "2H", "quadrupole_coupling_size_MHz": 0.191, "highest_NQR_line_MHz": 0.146}, "Cl1": {"Vzz_1e21_V_per_m2": 9.46, "asymmetry": 0.1, "Vzz_axis": "towards a neighbouring Cd", "isotope": "35Cl", "quadrupole_coupling_size_MHz": 18.7, "highest_NQR_line_MHz": 9.36}, "Cl2": {"Vzz_1e21_V_per_m2": 11.1, "asymmetry": 0.08, "Vzz_axis": "towards a neighbouring Cd", "isotope": "35Cl", "quadrupole_coupling_size_MHz": 21.8, "highest_NQR_line_MHz": 10.9}}}, "ground_state": {"method": "r²SCAN+rVV10", "program": "dft", "energy_above_hull_meV_per_atom": 214, "magnetic_order": "none"}, "notes_on_the_results": {"notes": ["By Löwdin's projections, Cl1's p orbital along the axis of Vzz holds 1.83 electrons, and the two across it 1.94 each on average; Cl2's p orbital along the axis of Vzz holds 1.81 electrons, and the two across it 1.96 each on average. These counts move charge from anions to cations, so they compare only between sites with like neighbours, and to about 0.03 electron. In our tests an imbalance of under 0.2 electron followed the gradient poorly.", "Where the asymmetry is near 1, Vzz's sign and axis say little.", "The remaining notes are on the crystal's structure and ground state.", "Its volume ends 10% smaller than in the measured structure from which it began. The calculation leaves out thermal and zero-point expansion."]}, "run_times": {"this_property": ["r²SCAN+rVV10 single point with electric field gradients (76 atoms, 48 k-points): 50 s on 16 vCPUs (Intel Xeon).", "r²SCAN+rVV10 single point (76 atoms, 48 k-points): 48 s on 16 vCPUs (AMD EPYC).", "Together these used 26 vCPU-minutes."]}}